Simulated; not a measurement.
{"formula": "Na2Ga2GeSe6", "space_group": "Fdd2", "property": "band gap under pressure", "method": {"name": "r²SCAN+rVV10, from cells of slightly less and more volume with the shape and atoms relaxed, at 0 K", "program": "dft", "known_error": "In our tests of r²SCAN on nine mostly stiff crystals without moments, the gap's dE/d ln V was on average 1.0 eV from the measured one and its dE/dP 7 meV per GPa, though a soft crystal's error per GPa can be many times that."}, "notes": ["The remaining notes are on the crystal's structure and ground state.", "The gap in r²SCAN+rVV10 is typically 20 to 30% too narrow, by our tests."], "values": {"gap_slope_with_pressure_meV_per_GPa": 61.6, "gap_slope_with_log_volume_eV": -1.61, "least_direct_gap_slope_with_log_volume_eV": -1.61, "hydrostatic_bulk_modulus_GPa": 26.1}, "structure": {"cell": {"a": 13.199, "b": 23.62, "c": 7.531}, "sites": [["Na", "16b", 0.084, 0.2042, 0], ["Ga", "16b", 0.1112, 0.1164, 0.538], ["Ge", "8a", 0, 0, 0.2481], ["Se", "16b", 0.0459, 0.4223, 0.5705], ["Se", "16b", 0.0621, 0.3594, 0.0773], ["Se", "16b", 0.1078, 0.2716, 0.6759]], "relaxed_in": "r²SCAN+rVV10", "starting_structure": "a calculated one from the Materials Cloud three-dimensional crystals database, as copied in the data set Massive Atomic Diversity"}, "ground_state": {"method": "r²SCAN+rVV10", "program": "dft", "energy_above_hull_meV_per_atom": 0, "band_gap_eV": 2.33, "magnetic_order": "none"}, "notes_on_the_results": {"notes": ["With 2% less and more volume (steps of 0.02 in ln V), and the shape and atoms relaxed, the pressure changes by +0.55 and −0.50 GPa, which is a bulk modulus of 26.1 GPa. Each 1% of volume changes a by 0.06%, b by 0.34% and c by 0.59%.", "The r²SCAN+rVV10 gap changes by +32 meV when squeezed and by −33 meV when stretched, so dE/d ln V is −1.61 eV and dE/dP is 61.6 meV per GPa.", "The gap stays direct, so the least direct gap has nearly the same slope."]}, "run_times": {"this_property": ["r²SCAN+rVV10 relaxation in a fixed cell, 6 runs (22 atoms, 75 k-points): from 31 s (1 step) to 3.0 min (5 steps) on 16 vCPUs, summing to 9.0 min.", "r²SCAN+rVV10 single point with band energies, 3 runs (22 atoms, bands at 22 k-points): from 18 s (3×3×3 k-mesh) to 22 s (15 k-points) on 16 vCPUs (Intel Xeon), summing to 61 s.", "Together these used 2.7 vCPU-hours."]}}